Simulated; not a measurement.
{"formula": "Cr(BF4)2", "space_group": "C2/m", "property": "effective masses", "method": {"name": "r²SCAN+U+rVV10 without spin–orbit coupling or phonons, as the bare bands' conductivity masses, averaged over each edge's carriers at 300 K", "program": "The DFT code and BoltzTraP2 26.3.1"}, "notes": ["A carrier's mass is the harmonic mean over directions.", "The distance to the next band is the least at one k-point, among the states within 0.1 eV of the edge.", "The moments are held in their order, which a real crystal may have lost at 300 K. Another order, even of nearly the same energy, can halve or double a heavy mass.", "Values are capped at 50 mₑ. A heavier mass is only rough, and the interpolation's noise can make it far too light.", "These masses can depend strongly on the U, and with the same U two codes differed by a quarter in one of our tests. Real carriers in such a crystal may hop as small polarons, which are left out.", "The remaining notes are on the crystal's structure and ground state.", "In our tests on five chlorides and bromides, the gap in r²SCAN with a U was up to 1.5 eV too narrow. We have tested no fluoride, whose gap may be several eV too narrow.", "r²SCAN+U+rVV10 can choose the wrong magnetic order, or give one to a crystal that really has none."], "caution": "Some of these results are doubtful; see the notes after them.", "values": {"electron_mass_mₑ": "over 50", "electron_masses_by_direction_mₑ": {"at 28° from [101]": "over 50", "at 9° from [10−1]": "over 50", "along b": "over 50"}, "electron_density_of_states_mass_mₑ": 21, "effective_density_of_conduction_states_at_300_K_per_cm3": 2.4e+21, "distance_to_the_next_conduction_band_of_its_spin_eV": 2.22, "hole_mass_mₑ": "over 50", "hole_masses_by_direction_mₑ": {"at 14° from [10−1]": "over 50", "along b": "over 50", "at 23° from [101]": "over 50"}, "hole_density_of_states_mass_mₑ": 36, "effective_density_of_valence_states_at_300_K_per_cm3": 5.4e+21, "distance_to_the_next_valence_band_of_its_spin_eV": 0.69}, "structure": {"cell": {"a": 9.531, "b": 5.623, "c": 4.85, "beta": 106.05}, "sites": [["Cr", "2a", 0, 0, 0], ["B", "4i", 0.1995, 0, 0.6711], ["F", "4i", 0.1605, 0, 0.3599], ["F", "4i", 0.3466, 0, 0.77], ["F", "8j", 0.1321, 0.1974, 0.76]], "relaxed_in": "r²SCAN+U+rVV10 (U = 1 eV on Cr)", "starting_structure": "a calculated one from the Alexandria database"}, "ground_state": {"method": "r²SCAN+U+rVV10", "program": "dft", "energy_above_hull_meV_per_atom": 38, "magnetic_order": "antiferromagnetic", "kind_of_order_is_decided_in_this_method": false}, "notes_on_the_results": {"notes": ["Electrons: 78 mₑ at 28° from [101], 120 at 9° from [10−1] and 130 along b, with a harmonic mean of 100. Their density-of-states mass, with all bands and valleys, is 21.1 mₑ. At the edge's own wavevector, the next band of its spin lies 2.23 eV higher. Among the states within 0.1 eV of the edge, that vertical distance falls to about 2.22 eV.", "Holes: 230 mₑ at 14° from [10−1], 900 along b and 36000 at 23° from [101], with a harmonic mean of 540. Their density-of-states mass, with all bands and valleys, is 36.1 mₑ. At the edge's own wavevector, the next band of its spin lies 0.74 eV lower. Among the states within 0.1 eV of the edge, that vertical distance falls to about 0.69 eV.", "The gap of these bands, 2.23 eV, is well under HSE06's, 4.27, but HSE06 can overstate the gaps of such compounds, so either may be the nearer.", "The magnetic cell is twice as large as the crystal's primitive cell. That folds the bands, so the next band can be the same one, brought from another wavevector.", "The remaining notes are on the crystal's structure and ground state.", "The crystal lies 38 meV per atom above another structure of this formula, one from our own calculations in space group C2/m too but with its atoms arranged differently.", "The magnetic order is undecided, since the lowest states are too close to rank with confidence.", "The gap depends on the order: in r²SCAN+U+rVV10 and on the same k-points, another state, with a net moment of 4.0 μB per formula unit, has a gap that is 0.05 eV narrower."], "on_the_method": {"known_error": "We have no test on magnets or on bands as narrow as its electrons' and holes', whose masses depend strongly on the functional and the U, and whose real carriers often hop as small polarons."}}, "run_times": {"this_property": ["r²SCAN+U+rVV10 single point with band energies, 4 runs (22 atoms, 192 k-points, spin-polarised): from 17 s (bands at 32 k-points) to 60 s (bands at 320 k-points) on 16 vCPUs (AMD EPYC), summing to 2.6 min.", "BoltzTraP2, band interpolation and Boltzmann transport (22 atoms, 4 bands, 69 irreducible k-points): 3 s on 4 vCPUs (Intel Xeon).", "Together these used 41 vCPU-minutes."]}}